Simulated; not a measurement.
{"formula": "As2Se3", "space_group": "P-3m1", "property": "phonon spectrum", "method": {"name": "harmonic phonons by finite displacements in r²SCAN+rVV10", "program": "Our DFT code for the forces and phonopy 4.13 for the interpolation, with our own scripts for the force constants and sums", "known_error": "In our tests of r²SCAN, 11 of 136 crystals with a measured structure had an imaginary mode, and in 7 crystals whose lowest mode was at 20i to 73i cm⁻¹, VASP's lay within 9 cm⁻¹ of it."}, "notes": ["The force constants are from frozen waves at 8 distinct wavevectors, on a superlattice that is at least 15 Å across.", "The LO–TO splitting is from Born charges and ε∞ found by perturbation theory in our DFT code with r²SCAN.", "The zone's boundary is listed only where a wave doubles the cell.", "The dispersion's lines are in the reciprocal axes of the conventional cell, and run from Γ up to the wave that doubles the primitive cell. A point with * is interpolated, which is least sure for the lowest branches, and can make a real mode imaginary. At ζ = 0 the longitudinal modes have their shift for that direction. A mode with * that lies below the lowest calculated one may be the interpolation's own error.", "A negative frequency is an imaginary one.", "Wavevectors q are in the reciprocal axes of the conventional cell."], "caution": "Some of these results are doubtful; see the notes after them.", "values": {"has_imaginary_modes": true, "most_imaginary_frequency_cm-1": -61, "most_imaginary_at": "q = (1/4, 1/4, 0)", "highest_frequency_cm-1": 257, "optical_frequencies_at_gamma_cm-1": [44, 44, 65, 65, 103, 148, 148, 148, 148, 164, 231, 257], "frequencies_at_zone_boundary_cm-1": {"M": [-59, 38, 86, 86, 92, 94, 114, 114, 118, 142, 147, 149, 159, 194, 229], "L": [-51, 22, 84, 84, 96, 97, 113, 118, 122, 139, 145, 146, 159, 189, 232], "A": [16, 16, 35, 35, 35, 63, 63, 94, 148, 148, 148, 148, 171, 242, 257]}, "dispersion_cm-1": {"(ζ, 0, 0)": {"ζ = 0": [0, 0, 0, 44, 65, 65, 103, 148, 148, 148, 148, 164, 202, 231, 257], "ζ = 1/8*": [28, 30, 55, 60, 70, 80, 96, 100, 132, 149, 150, 174, 208, 223, 244], "ζ = 1/4": [-47, 28, 59, 60, 80, 80, 95, 111, 127, 140, 150, 164, 189, 212, 225], "ζ = 3/8*": [29, 38, 61, 74, 86, 91, 101, 119, 121, 126, 151, 152, 167, 196, 229], "ζ = 1/2": [-59, 38, 86, 86, 92, 94, 114, 114, 118, 142, 147, 149, 159, 194, 229]}, "(ζ, ζ, 0)": {"ζ = 0": [0, 0, 0, 44, 65, 65, 103, 148, 148, 148, 148, 164, 202, 231, 257], "ζ = 1/6*": [-54, 60, 61, 80, 82, 92, 96, 103, 117, 140, 146, 162, 197, 198, 211], "ζ = 1/4": [-61, -41, 78, 91, 95, 105, 110, 118, 127, 151, 152, 157, 172, 184, 202], "ζ = 1/3*": [-70, 20, 20, 98, 98, 115, 115, 116, 123, 156, 158, 158, 187, 187, 188], "ζ = 1/2": [-59, 38, 86, 86, 92, 94, 114, 114, 118, 142, 147, 149, 159, 194, 229]}, "(0, 0, ζ)": {"ζ = 0": [0, 0, 0, 44, 44, 65, 65, 103, 148, 148, 148, 148, 170, 240, 257], "ζ = 1/8*": [6, 6, 12, 43, 43, 65, 65, 102, 148, 148, 148, 148, 170, 241, 257], "ζ = 1/4*": [11, 11, 24, 40, 40, 64, 64, 99, 148, 148, 148, 148, 171, 241, 257], "ζ = 3/8*": [15, 15, 32, 36, 36, 63, 63, 96, 148, 148, 148, 148, 171, 242, 257], "ζ = 1/2": [16, 16, 35, 35, 35, 63, 63, 94, 148, 148, 148, 148, 171, 242, 257]}}, "density_of_states": {"bin_width_cm-1": 20, "percent_of_modes": [1, 3, 4, 10, 16, 14, 9, 15, 6, 6, 5, 4, 1], "percent_imaginary": 7.0}, "mean_frequency_cm-1": null, "zero_point_energy_meV_per_atom": null, "vibrational_entropy_J_per_K_mol_atoms": null, "isochoric_heat_capacity_J_per_K_mol_atoms": null}, "structure": {"cell": {"a": 3.764, "c": 9.514}, "sites": [["As", "2d", "1/3", "2/3", 0.1845], ["Se", "1a", 0, 0, 0], ["Se", "2d", "1/3", "2/3", 0.6623]], "relaxed_in": "r²SCAN+rVV10", "starting_structure": "a calculated one from the Alexandria database"}, "ground_state": {"method": "r²SCAN+rVV10", "program": "our DFT code", "energy_above_hull_meV_per_atom": 39, "magnetic_order": "none"}, "notes_on_the_results": {"notes": ["There are imaginary modes at 6 of the 8 wavevectors that were calculated. The lowest calculated mode is 61i cm⁻¹ at q = (1/4, 1/4, 0). It has 51% of its kinetic energy on As and 49% on Se. So the crystal would distort at 0 K, unless zero-point motion prevents it. Heat can make such a structure stable, which harmonic phonons can't show.", "The optical frequencies at Γ are without the shift of the longitudinal modes, which takes none above the highest.", "The sums over the modes don't count as values, since they need every mode to be real. With every imaginary mode, which is 7.0% of all, taken as a real one of the same size, the sums over the zone give a mean frequency of 119 cm⁻¹, a zero-point energy of 22.2 meV per atom, and at 298 K an entropy of 42.2 and a heat capacity of 24.1 J/(K·mol of atoms).", "The remaining notes are on the crystal's structure and ground state.", "The crystal lies 39 meV per atom above another structure of this formula, a measured one (COD 9011471) in space group P2_1/c.", "At its size, the gap in r²SCAN+rVV10 is typically 20 to 40% too narrow, by our tests, and can be under half the real one."]}, "run_times": {"this_property": ["Our DFT code, r²SCAN+rVV10 single point (5 atoms, 576 k-points): 15 s on 4 vCPUs (AMD EPYC).", "Our DFT code, r²SCAN+rVV10 single point, 9 runs: from 14 s (5 atoms, 576 k-points) to 31 s (10 atoms, 288 k-points) on 16 vCPUs (AMD EPYC), summing to 2.8 min.", "Our DFT code, r²SCAN+rVV10 single point, 30 runs: from 13 s (10 atoms, 288 k-points) to 1.8 min (20 atoms, 144 k-points) on 16 vCPUs, summing to 21 min.", "Our DFT code, r²SCAN DFPT permittivity and Born charges with their ground state (5 atoms, 400 k-points, 1,536-point k-mesh for the density and further k-points of its own for the field's response): 82 s on 16 vCPUs (Intel Xeon).", "phonopy, phonon spectrum and thermal properties from given force constants (5 atoms): 2 s on 4 vCPUs (AMD EPYC).", "phonopy, phonon density of states from given force constants (5 atoms): 3 s on 4 vCPUs (AMD EPYC).", "phonopy, phonon dispersion from given force constants (5 atoms): 2 s on 4 vCPUs (AMD EPYC).", "Together these used 6.8 vCPU-hours."]}}